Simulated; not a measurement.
{"formula": "Y4MgV3O12", "space_group": "P-1", "property": "magnetic ground state among collinear orders", "method": {"name": "r²SCAN+U (U = 1 eV on V)", "program": "dft", "known_error": "On oxides and halides with a U in our tests, it told rightly whether a magnet has a net moment or is an antiferromagnet in 158 of 184, missed measured ordered moments by 0.3 μB on average, and gave an order to 10 of 11 that really have none. Its competing phases and elements may have used one too. Put on one zero, their energies agreed within 0.13 meV per atom in nine of ten, but about one magnetic run in fifty ended in another state."}, "notes": ["The moments are spins alone, and a site's is that within a sphere whose radius is about 0.4 of its atom's shortest bond.", "A label such as V1 counts that element's sites, in the structure's order.", "In our tests on oxides, the gap in r²SCAN with a U missed measured ones by 0.5 eV on average, and was about as often too wide as too narrow."], "caution": "Some of these results are doubtful; see the notes after them.", "structure": {"cell": {"a": 5.261, "b": 5.584, "c": 7.62, "alpha": 90.12, "beta": 89.83, "gamma": 91.22}, "sites": [["Y", "2i", 0.0254, 0.5736, 0.7508], ["Y", "2i", 0.4916, 0.0635, 0.7498], ["Mg", "1a", 0, 0, 0], ["V", "1b", 0, 0, 0.5], ["V", "1e", 0.5, 0.5, 0], ["V", "1h", 0.5, 0.5, 0.5], ["O", "2i", 0.1065, 0.0422, 0.2535], ["O", "2i", 0.1916, 0.3038, 0.558], ["O", "2i", 0.2088, 0.3161, 0.9464], ["O", "2i", 0.3145, 0.7988, 0.556], ["O", "2i", 0.3158, 0.7968, 0.943], ["O", "2i", 0.3841, 0.5414, 0.2451]], "relaxed_in": "r²SCAN+U (U = 1 eV on V)", "starting_structure": "a guess, made by putting other elements into another crystal's structure, and relaxing or resizing it with learned potentials"}, "values": {"magnetic_order": "antiferromagnetic", "kind_of_order_is_decided_in_this_method": true, "net_moment_μB_per_formula_unit": 0.0, "site_moments_μB": {"V1": [1.48, -1.48], "V2": [0.81, -0.81], "V3": [1.48, -1.48]}, "list_of_orders": [{"order": "the ground state's order (spins opposed in none of the V1–V3 pairs at 3.80 Å, none of the V2–V3 pairs at 3.82 Å and all of the V1–V3 pairs at 3.87 Å)", "energy_meV_per_magnetic_atom": -3.4}, {"order": "spins opposed in none of the V1–V3 pairs at 3.80 Å, half of the V2–V3 pairs at 3.82 Å and all of the V1–V3 pairs at 3.87 Å", "energy_meV_per_magnetic_atom": -0.9}, {"order": "parallel spins", "energy_meV_per_magnetic_atom": 0}, {"order": "spins opposed in all of the V1–V3 pairs at 3.80 Å, all of the V2–V3 pairs at 3.82 Å and all of the V1–V3 pairs at 3.87 Å", "energy_meV_per_magnetic_atom": 7.8}]}, "ground_state": {"method": "r²SCAN+U", "program": "dft", "energy_above_hull_meV_per_atom": 1}, "notes_on_the_results": {"notes": ["By their coarse meshes of k-points, the list's energies can be several meV off.", "Spins are parallel out to 3.81 Å, and opposed in all of the V1–V3 pairs at 3.88 Å and in all of the V1–V1 pairs at 5.26 Å. The spins form alternating (1 −1 0) layers, 3.9 Å apart. The pairs that O bridges at over 140° are V–O–V at 3.80 Å (142 to 144°), all parallel; and V–O–V at 3.88 Å (145°), all opposed.", "This is the lowest state found from 21 collinear starts. The list's distances and energies, per V, are from rougher runs with fewer k-points, on the structure relaxed from parallel spins. With the two compared states relaxed and with the full k-points, this state lies 4.2 meV per V below parallel spins. The list leaves out further states, from +1.2 up.", "The electrons with a U may settle in several states, and this is the lowest that a search found in this cell."]}}